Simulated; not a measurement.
{"material": "amorphous Zr₅₀Hf₂₅Y₂₅ oxide", "nominal_atomic_percent": {"Hf": 8.7, "O": 65.22, "Y": 8.7, "Zr": 17.39}, "how_its_cells_were_made": "The learned potential PET-MAD-S 1.6 cooled 6 melts of about 100 atoms (starting temperature 4200 to 4500 K) at 93 to 890 K/ps, with its pressure corrected to DFT's, to 45% of their starting temperature, and then to 300 K in a few ps. VASP, in r²SCAN+rVV10 without spin, then relaxed each glass's atoms and volume at 0 K. Springs kept the hot anions from pairing. So fast a quench leaves more disorder than a real glass has, and the composition may really crystallise or unmix.", "cell": "Number 1 of 6. One cell's values scatter about the glass's.", "atoms_in_the_cell": {"Hf": 9, "O": 64, "Y": 8, "Zr": 17}, "structure": {"method": "A learned potential's quench, last relaxed in r²SCAN+rVV10 by our DFT code.", "cubic_cell_side_angstrom": 10.716, "positions_angstrom": {"Hf": [[8.26, 1.76, 2.6], [2.95, 2.34, 5.95], [5.4, 9.64, 8.47], [7.97, 5.29, 2.73], [0.36, 1.87, 9.34], [3.68, 4.45, 2.68], [7.88, 1.26, 8.28], [2.52, 9.62, 6.84], [3.12, 6.29, 5.98]], "O": [[1.88, 0.93, 10.42], [8.15, 10.65, 1.68], [10.11, 3.44, 8.41], [6.67, 6.06, 4.08], [0.65, 3.55, 10.61], [4.95, 2.95, 6.4], [3.86, 8.5, 7.92], [10.25, 8.94, 5.14], [1.61, 6.53, 7.64], [5.72, 4.26, 2.55], [10.58, 6.16, 10.18], [2.46, 5.03, 9.57], [6.49, 8.78, 2.53], [3.73, 0.4, 7.62], [4.91, 10.61, 4.29], [5.99, 1.23, 1.62], [4.78, 0.09, 10.07], [4.09, 5.21, 4.5], [6.77, 8.28, 7.62], [4.72, 5.95, 7.33], [8.28, 8.51, 0.56], [5.8, 5.31, 9.8], [6.89, 2.28, 4.05], [2.11, 8.1, 5.62], [2.72, 8.47, 3.2], [8.84, 4.36, 4.37], [5.64, 8.33, 10.14], [4.65, 7.71, 5.27], [1.03, 7.13, 1.85], [2.31, 7.76, 10.28], [3.5, 5.73, 1.21], [8.53, 6.7, 6.27], [9.05, 7.18, 3.11], [1.93, 2.36, 8.05], [1.0, 9.52, 7.98], [7.35, 8.88, 5.07], [7.34, 2.81, 9.59], [7.94, 3.45, 1.55], [4.71, 2.98, 9.26], [8.04, 5.17, 8.52], [0.09, 8.95, 0.03], [10.61, 9.4, 2.68], [3.93, 2.61, 4.07], [9.37, 8.15, 8.59], [2.1, 0.42, 5.6], [1.26, 2.67, 4.84], [2.12, 0.56, 2.65], [7.37, 10.49, 9.77], [8.07, 5.98, 0.73], [7.75, 2.77, 6.93], [4.27, 9.88, 1.73], [1.38, 5.93, 4.44], [2.63, 4.31, 6.53], [9.73, 0.54, 8.86], [10.06, 5.1, 2.01], [1.68, 4.14, 2.42], [10.2, 2.25, 3.05], [10.01, 1.41, 0.47], [6.69, 4.89, 6.26], [8.71, 0.35, 4.11], [8.56, 10.71, 6.74], [10.71, 4.63, 6.2], [6.21, 0.5, 7.5], [3.68, 2.68, 1.37]], "Y": [[1.17, 2.18, 1.56], [2.0, 9.25, 1.26], [5.83, 3.28, 0.52], [7.46, 7.11, 9.57], [9.1, 4.21, 10.44], [6.84, 0.54, 5.42], [0.34, 0.52, 4.29], [4.03, 6.64, 9.45]], "Zr": [[5.78, 3.86, 4.74], [8.91, 8.74, 6.69], [8.46, 9.15, 3.31], [8.8, 4.61, 6.68], [4.16, 1.08, 2.65], [0.19, 4.25, 4.08], [1.27, 4.5, 7.96], [0.91, 7.81, 3.95], [6.05, 4.11, 8.14], [4.71, 8.77, 3.56], [3.53, 1.43, 9.3], [9.27, 10.25, 10.63], [1.53, 5.41, 0.66], [6.21, 9.93, 0.8], [6.44, 6.92, 5.94], [9.81, 7.22, 1.18], [0.7, 7.83, 9.02]]}}, "density": {"method": "The volume that VASP's r²SCAN+rVV10 gave after the learned potential's quench.", "known_error": "It was 4% from the measured density (root mean square) in 45 oxide glasses and dense films.", "g_per_cm3": 6.6}, "thermal_conductivity": {"method": "Calculated by the harmonic theory of Allen and Feldman, in r²SCAN+rVV10 without spin, by our plane-wave PAW DFT code. That relaxed the cell's atoms again at its volume, to 0.003 eV/Å, and found its force constants by perturbation theory, at 500 eV and Γ. They were interpolated to 4×4×4 wavevectors, with the long-ranged forces of the Born charges. A mode's diffusivity sums its couplings to the others by the heat flux, and we gave that sum's delta function a Gaussian's standard deviation of 1.1 meV, which is four spacings of the lower half of the modes. The modes have Bose–Einstein statistics, and the structure is frozen at every temperature. Anharmonicity, the long free paths of sound waves, any electrons' heat and a film's interfaces are left out.", "known_error": "It usually reads low, and it failed its check on films. For about 55 bulk oxide glasses at room temperature, it gave a median 0.8 of the measured value, and 0.65 to 1.1 for eight in ten. About a quarter of those were measured as diffusivities, which we multiplied by our own heat capacities. For 19 oxide and nitride films the median was 0.8 too, but that range was 0.5 to 1.6, and it predicted the changes between one laboratory's films no better than assuming none. In–Zn and In–Ga–Zn oxides read 0.45 to 0.75, and no oxide of Hf or Zr could be checked. Other temperatures are nearly unchecked, and the cold values can be much lower still, as Si₃N₄'s was at 100 K.", "at_300_k_w_per_m_k": 0.949, "along_x_y_and_z_at_300_k_w_per_m_k": [0.95, 0.931, 0.966], "by_temperature_w_per_m_k": {"100 K": 0.46, "150 K": 0.65, "200 K": 0.787, "250 K": 0.882, "300 K": 0.949, "400 K": 1.03, "500 K": 1.07, "600 K": 1.1}}, "dielectric_response": {"method": "Perturbation theory in r²SCAN+rVV10 by our DFT code, on a shifted 2×2×2 mesh, with the ions' part from the harmonic modes at Γ. One soft mode can dominate that part in a cell.", "known_error": "These weren't themselves checked against measurements. In 356 oxide cells both constants were a median 2% above those of a method in VASP, whose static constant erred by about 25% against measured oxides. That one was 1.6 to 1.8 times too high for five of nine films with much La or Zr, and only 0.4 to 0.6 of the four highest measured constants, those of Nb₂O₅, SrTa₂O₆, LaLuO₃ and a bismuth borate.", "electronic_dielectric_constant": 4.52, "static_dielectric_constant": 25.2, "mean_born_charges_e": {"Hf": 5.05, "O": -2.53, "Y": 3.9, "Zr": 5.03}}, "notes_on_the_results": {"remarks": ["3 of the 6 melts showed Bragg peaks at first, and ended amorphous only when cooled again, faster."]}, "run_times": ["r²SCAN+rVV10 relaxation, perturbation theory with a field and Allen–Feldman sums in our DFT code (98 atoms): 711 s on 16 vCPUs (AMD EPYC)."]}